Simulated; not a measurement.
{"film": "amorphous InGaZnO₄ (cooled at 270 K/ps)", "defect": "one added H", "method": "Plane-wave PAW DFT in VASP 6.6.1, with the potentials In_d, Ga_d_GW, Zn, O and H, at 450 eV, in a periodic amorphous cell of about 72 metal atoms, made self-consistent at the one k-point (¼, ¼, ¼). Each run begins with a rough one in PBEsol, which in a charged cell gives a BRMIX warning, as it starts from neutral atoms. Every run is a single point at a structure that r²SCAN relaxed in our DFT code, in a cell that a learned potential had quenched. A defect's structure is a minimum from a search about one site. It needn't be the lowest there, nor its charge the stable one. The cell has one defect for about 100 O, and a uniform background cancels any charge. Its O are matched to the perfect film's by the least movement, which also names any vacant site, and a distance from the defect is from the nearest of that site and its H. r²SCAN and LAK are meta-GGAs, and HSE06 is a screened hybrid. A shift is a core electron's binding energy, as XPS sees it, less its element's mean in the perfect cell. An initial-state shift has no hole, and is that of the depth of r²SCAN's 1s level, for the metals too. A shift with the hole comes from the cost in total energy of taking an electron from one atom's O 1s, In 3d, Ga 2p or Zn 2p shell and out of the cell, while the valence electrons relax, without spin, and the atoms and the other core electrons are held. That cost less the 1s level's depth is set against its mean over eight O, or two atoms of that metal, drawn at random from the perfect cell, and the difference is added to the initial-state shift. A defect's cell is aligned with the perfect one on the levels of the half of the atoms that lie furthest from the defect. The atoms described are any hydroxyl's O, the nearest metal to any H on metal and, where electrons are trapped, the nearby metal or pair of metals whose spheres gain most s electrons in r²SCAN. Beside an H, those must also match the metals that hold the electrons in our DFT code. If that leaves no O or no metal, the most changed one is added, which is that within 4 Å whose 1s level the defect moves most, up or down. In, Ga and Zn count as bonded to O within 2.65, 2.35 and 2.5 Å, and to H within 2.45, 2.2 and 2.25, and H to O within 1.3.", "film's_making": "The film is modelled by 8 cubic, periodic and stoichiometric cells of 168 atoms, with no surface and no hydrogen of their own. A learned potential cooled each from a melt, at 270 K/ps from 1,900 to 700 K, at no pressure. r²SCAN relaxed the cells to zero pressure, though a cube keeps a shear stress of about 1 GPa, and aged them: it put a vacancy (neutral, and +2) or a proton at each O, or a hydride beside each metal atom, relaxed, undid that and relaxed again, and kept any form that was over 0.04 eV lower with no O–O or metal–metal bond. A wider search can still find lower ones. A sputtered or ALD film isn't made so, and its structure may differ.", "known_errors": "An initial-state shift can have the wrong sign beside a defect: in our first 450 or so defects, r²SCAN's hole added 0.4 to 1.0 eV at a hydroxyl, and took 0.3 to 1.0 eV from a metal with trapped electrons, 0.2 ± 0.1 from a hydride's metal and 0.1 ± 0.2 from an O beside a vacancy. Beside a charged defect that was alone, with no free carriers, the shifts would be roughly 0.2 eV higher for each positive charge and lower for each negative one, which can be 100% of them, and that isn't added. The few drawn atoms leave the zero of the shifts with a hole unsure by about 0.04 eV, or 8% of a shift of 0.5 eV. In five defects' cells, a cutoff of 600 eV or four k-points moved r²SCAN's shifts by at most 0.01 eV, or 2% of their mean size. Between gases, such shifts were within about 5% of those of PySCF with all electrons, though each metal had only two or three gases. No larger cell was tried, and no second code has repeated a film.", "lab_check": "Against hydroxyls' measured O 1s shifts in eight crystalline hydroxides and oxyhydroxides, r²SCAN's were 14% (0.16 eV) off on average, mostly too small, which passes our bar of 25%. LAK's and HSE06's were 12% off. In amorphous InGaZnO₄, ZnGa₂O₄ and ZnAl₂O₄, seven separations of O 1s from a metal's line, less the same in that metal's own oxide, were 92% (0.23 eV) off in r²SCAN, which misses that bar, though the sources themselves scatter by 0.1 to 0.3 eV. The shifts of metal–metal bonds in GaSe and InSe had the right sign and were 33% too small, but are too few for a test. No shift at a vacancy or a hydride was checked.", "series": "XPS shifts: added H atoms in amorphous InGaZnO₄ (cooled at 270 K/ps)", "cell": {"name": "cell 3, site 167", "atoms_with_no_defect": "In24 Ga24 Zn24 O96", "side_Å": 13.01, "film's_density_g/cm³": 5.75}, "charge": "−1", "hydrogen_is": "a hydroxyl", "atoms_within_4_Å_of_the_defect_or_described_below,_by_their_numbers_in_this_cell,_xyz_in_Å": "H 168: 0.00 0.00 0.00; O 155: 0.25 0.86 -0.49; O 136: -0.38 -1.20 0.90; Zn 69: -1.04 -2.32 -0.52; In 20: -1.50 2.18 0.23; In 5: 2.57 0.24 -0.64; O 128: -1.59 -1.06 -1.86; In 10: -0.50 0.88 -2.47; O 167: -0.66 1.72 2.20; In 7: -1.38 -0.21 2.57; O 97: 1.99 -2.16 -0.04; Ga 41: 0.96 -2.14 1.79; O 77: 2.56 0.94 1.51; O 139: -2.91 0.53 1.01; O 85: -2.43 1.49 -1.56; Zn 65: 1.16 2.21 2.19; In 8: -3.41 -0.36 -0.87; O 157: 0.36 -1.09 3.42; O 162: -0.13 3.78 -0.01; O 78: -3.14 -2.39 -0.05; O 88: 1.23 1.88 -3.28", "about_this_form": ["In r²SCAN this form's highest filled level lies over the conduction edge or within 0.3 eV of it, so in a larger cell the band may take its electrons.", "Its H is bonded as at charge +1, and metals nearby trap the two further electrons. Except in Ga-rich films with no In, such forms nearly always lie over their site's form at +1 in HSE06, even with the Fermi level at the conduction edge."], "atoms": [{"line": "O 1s of atom 155", "is": "a hydroxyl's O", "neighbours_(and_how_many_O_each_metal_has)": "In at 2.12 Å (6 O), In at 2.30 Å (6 O), In at 2.41 Å (4 O); H at 1.022 Å", "from_the_defect_Å": 1.02, "in_the_perfect_film": "In at 2.00 Å (5 O), In at 2.02 Å (6 O), In at 2.10 Å (6 O)", "moved_from_there_Å": 0.45, "initial-state_shift_in_r²SCAN_eV": 0.3, "of_which_the_change_from_the_perfect_film_eV": 0.9, "shift_with_the_hole_eV": {"r²SCAN": 0.47, "LAK": 0.55, "HSE06": 0.41}}, {"line": "In 3d of atom 5", "is": "a metal with a share of the trapped electrons", "neighbours": "O at 2.26, 2.41, 2.52 and 2.54 Å; nearest metal In at 3.18 Å", "from_the_defect_Å": 2.66, "in_the_perfect_film": "O at 2.00, 2.04, 2.07, 2.30 and 2.35 Å; nearest metal In at 3.30 Å", "moved_from_there_Å": 1.03, "s_electrons_gained_in_r²SCAN": 0.35, "initial-state_shift_in_r²SCAN_eV": -0.05, "of_which_the_change_from_the_perfect_film_eV": -0.07, "shift_with_the_hole_eV": {"r²SCAN": -0.85, "LAK": -0.8, "HSE06": -1.0}}], "other_atoms_within_4_Å": {"columns": "the atom (and its neighbours), its distance from the defect in Å, its initial-state shift in r²SCAN, and the change in that from the perfect film, in eV", "rows": ["O 136 (InGaZn, was In2GaZn) 1.55 -0.54 -0.43", "Zn 69 (4 O) 2.60 -0.10 -0.16", "In 20 (6 O) 2.65 -0.14 0.10", "O 128 (In2Zn2) 2.66 -0.46 0.04", "In 10 (6 O) 2.67 0.30 0.58", "O 167 (In2Zn2) 2.87 -0.08 -0.01", "In 7 (6 O) 2.92 -0.46 -0.09", "O 97 (InGa2Zn, was InGaZn) 2.94 -0.28 -0.33", "Ga 41 (5 O, was 4 O) 2.95 -0.22 -0.11", "O 77 (In3Zn) 3.12 -0.06 -0.23", "O 139 (In3Ga) 3.12 -0.02 -0.04", "O 85 (In4) 3.25 -0.34 0.24", "Zn 65 (4 O) 3.32 -0.12 -0.12", "In 8 (6 O) 3.54 -0.08 0.07", "O 157 (In2Ga2, was InGa2) 3.60 -0.39 -0.15", "O 162 (In2Ga) 3.79 -0.73 0.08", "O 78 (InGaZn2) 3.94 0.24 -0.03", "O 88 (InGaZn) 3.97 -0.04 0.28"]}, "initial-state_shifts_in_r²SCAN_of_the_cell's_95_O_other_than_a_hydroxyl's": {"mean_change_from_the_perfect_film_of_the_11_within_4_Å_eV": -0.05, "greatest_eV": {"here": 1.06, "at_the_same_sites_in_the_perfect_film": 1.0}, "number_over_+0.8_eV": {"here": 5, "at_the_same_sites_in_the_perfect_film": 6}}, "rough_addition_to_the_shifts_beside_the_defect_if_it_were_alone,_with_no_background_or_free_carriers,_as_a_point_charge_in_the_film's_calculated_static_permittivity_eV": -0.21, "mean_seconds_for_one_hole_on_16_vCPUs,_with_the_last_two_starting_from_r²SCAN's_orbitals": {"the start in PBEsol": 260, "r²SCAN": 412, "LAK": 468, "HSE06": 2623}, "run_times": ["r²SCAN ground state, with core levels and field gradients, in VASP, 2 runs (168 to 169 atoms): 626 to 627 s each on 16 vCPUs (AMD EPYC).", "single points with a core hole in r²SCAN, then LAK, then HSE06, in VASP, 2 runs (169 atoms): 3,642 to 3,884 s each on 16 vCPUs (AMD EPYC).", "LAK ground state, with core levels and field gradients, in VASP (169 atoms): 739 s on 16 vCPUs (AMD EPYC).", "HSE06 ground state, with core levels and field gradients, in VASP (169 atoms): 3,526 s on 16 vCPUs (AMD EPYC)."]}